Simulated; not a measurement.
{"molecule": "NbMe3", "what": "How trimethylniobium ionises, takes up an electron and breaks into ions, in the gas", "formula": "C3H9Nb", "ligands": {"Me": "methyl"}, "about": "Each species is calculated as one molecule in vacuum, in its lowest form found. Molecules are chosen to fill series, and some have never been made.", "series": ["The ions of MMe3, in the gas", "The ions of NbX3, in the gas", "The ions of NbMeₙ, in the gas", "Ions by the loss of Me from MMe3, in the gas", "Ions by the loss of X from NbX3, in the gas", "Ions by the loss of Me from NbMeₙ, in the gas"], "method": {"program": "PySCF 2.15.1, with density fitting. Our own code converges most of its orbitals, by direct minimisation, moves the atoms, and does some of its sums in a faster order.", "structures": "Relaxed in ωB97X-D3(BJ) and def2-TZVP (def2-SVP on C and H past 12 atoms), with core potentials beyond Kr, and with diffuse s and p functions for an anion. Differences of its forces gave the harmonic vibrations. Hirshfeld's charges and spins rest on spherical, spin-restricted Hartree–Fock atoms in their ground configurations, with fractional fillings.", "search": "A neutral's shapes, conformers and spins were searched with the learned potential OrbMol-v2, and then with DFT. Each ion was relaxed in its likely spins, first in def2-SVP, from the neutral's structure, from forms that the potential proposed and, with up to 8 atoms, from stretched and bent ones. It's the lowest form that any start reached, even if its bonds changed. Other isomers weren't searched for, and may lie lower.", "energies": "Differences of single points on those structures, with all electrons and scalar relativity (X2C), in x2c-TZVPPall with diffuse s, p and d functions (on H, x2c-TZVPall with a diffuse s). Each electronic state is the lowest found in ωB97X-D3(BJ), and the other methods start from it. Open shells are unrestricted, and so is a singlet where that was found to lower it. The main method is ωB97M-V, whose VV10 term is added after convergence, and B2GP-PLYP is a double hybrid. Each species has the spin that is lowest in ωB97M-V, unless all three other functionals put another lower. PBE0, and r²SCAN more so, tend to spread a hole or an extra electron too widely, which makes such ions too stable. An anion counts only if it holds its electron, in ωB97M-V and at its own structure, since the energy of one that doesn't depends on the basis.", "CCSD(T)": "On BHandHLYP's determinant of the same state, in x2c-QZVPPall with diffuse s to f functions (on H, x2c-TZVPPall with diffuse s and p). The empty orbitals are cut to the natural ones with fillings over about 10⁻⁴, and MP2 adds the rest. The valence is correlated, with the outer core of groups 1 to 12 and the filled d shell of groups 13 and 14. It isn't extrapolated to a complete basis.", "shared_terms": "Every method's value includes the same spin–orbit shift, from two-component X2C with Boettger's screening, in a split-valence basis, with 30% exact and 70% non-collinear Slater exchange, whose spin part is scaled where a transition metal's spin would otherwise change. In tests that scaling itself lowered a state by up to 0.14 eV (2% of an ionisation energy), and which states had it isn't recorded. The shift can also miss much of a degenerate level's lowering, which matters most in small radicals of heavy metals. Adiabatic values and thresholds are for 0 K, with the same unscaled zero-point energies. Vertical ones have none. An affinity is positive where the anion lies below the neutral.", "neutrals_whose_search_was_refined_in_PBE0-D3(BJ)_in_dft": ["CH3"]}, "checks_against_measurements": ["On 24 measured vertical ionisation energies of transition metals' compounds (d⁰ and d¹⁰ halides and oxides, metallocenes and two carbonyls), ωB97M-V is off by a mean of 0.22 eV (2.3%), which passes the limit of 5% that was set beforehand, as do its trends. It had no case like this one, so this counts as unchecked.", "On 23 measured adiabatic ionisation energies of transition metals' compounds (small oxides, carbonyls, Cp compounds and three monofluorides), ωB97M-V is off by a mean of 0.22 eV (2.9%), which passes the limit of 5% that was set beforehand, as do its trends. It had no case like this one, so this counts as unchecked.", "On 36 measured adiabatic electron affinities of transition metals' compounds (mostly oxides and carbonyls, with only two halides), ωB97M-V is off by a mean of 0.20 eV (9.8%), which passes the limit of 12% that was set beforehand, as do its trends. It had no case like this one, so this counts as unchecked.", "On 14 measured vertical detachment energies (two thirds of them of metal halides' closed-shell anions), ωB97M-V is off by a mean of 0.13 eV (2.7%), but that is too few to judge. It gave no value for 1 more. Its mean signed error is -2.0%, and its largest is 0.22 eV. Its differences between related molecules are 17% off, and 5 of the 5 that are clearly not zero have the right sign. The other methods' mean errors are PBE0-D3(BJ) 11.1% on 14, r²SCAN-D4 15.0% on 14, B2GP-PLYP-D3(BJ) 5.4% on 14, CCSD(T) 1.2% on 14.", "On 16 measured thresholds of dissociative ionisation (of halomethanes, three hydrides and three carbonyls), ωB97M-V is off by a mean of 0.25 eV (2.1%), which passes the limit of 3% that was set beforehand, as do its trends. It had no case like this one, so this counts as unchecked.", "Vertical affinities and the other thresholds have no check of their own."], "check_of_the_search": "120 of these molecules, of up to 25 atoms, were drawn at random and calculated again from other starts, with twice the search. Of 63 main-group ones, 59 kept their ionisation energies and adiabatic affinity within 0.05 eV (about 0.5% of an ionisation energy), and in 1 a value changed by over 0.2 eV or only one search found the ion. Of 57 with a transition metal, 54 kept their ionisation energies and adiabatic affinity within 0.05 eV (about 0.5% of an ionisation energy), and in none a value changed by over 0.2 eV or only one search found the ion.", "check_in_a_second_code": "Psi4 1.11 repeated ωB97M-V's single points for 56 small molecules drawn at random, from its own first guess and with no search for the electronic state. Of 99 adiabatic ionisation energies and affinities, 88 agree within 0.02 eV (about 0.2% of an ionisation energy, or 1% of an affinity), and 9 differ by over 0.1 eV. In 8 of those Psi4's total energies are the higher, as they would be if it stopped in a higher state. The median difference is 0.3 meV. ", "doubts": ["Some of these results are doubtful; see the notes after them."], "ionisation": {"vertical_ionisation_energy": {"eV": {"ωB97M-V": 6.95, "PBE0-D3(BJ)": 6.93, "r²SCAN-D4": 6.85, "B2GP-PLYP-D3(BJ)": 6.88, "CCSD(T)": 6.96}, "agreement": "They agree on its sign, and span 0.11 eV (2% of ωB97M-V's).", "of_which_eV": {"spin–orbit": 0.0}}, "adiabatic_ionisation_energy": {"eV": {"ωB97M-V": 6.4, "PBE0-D3(BJ)": 6.36, "r²SCAN-D4": 6.28, "B2GP-PLYP-D3(BJ)": 6.33, "CCSD(T)": 6.44}, "agreement": "They agree on its sign, and span 0.16 eV (3% of ωB97M-V's).", "of_which_eV": {"zero-point": 0.02, "spin–orbit": 0.0}}, "the_ion's_relaxation_from_the_neutral's_structure_in_ωB97M-V_eV": -0.58, "the_orbital_that_is_emptied_in_ωB97M-V": {"percent_on": {"Nb 4d": 91, "H 1s": 6}, "rms_radius_Å": 1.3, "without_that_electron_it_is_a": "doublet"}}, "attachment": {"vertical_electron_affinity": {"eV": {"ωB97M-V": 0.37, "PBE0-D3(BJ)": 0.47, "r²SCAN-D4": 0.43, "B2GP-PLYP-D3(BJ)": 0.38, "CCSD(T)": 0.46}, "agreement": "They agree on its sign, and span 0.10 eV (27% of ωB97M-V's).", "of_which_eV": {"spin–orbit": 0.0}}, "adiabatic_electron_affinity": {"eV": {"ωB97M-V": 0.71, "PBE0-D3(BJ)": 0.72, "r²SCAN-D4": 0.74, "B2GP-PLYP-D3(BJ)": 0.66, "CCSD(T)": 0.76}, "agreement": "They agree on its sign, and span 0.10 eV (14% of ωB97M-V's).", "of_which_eV": {"zero-point": 0.03, "spin–orbit": 0.0}}, "anion's_vertical_detachment_energy": {"eV": {"ωB97M-V": 0.9, "PBE0-D3(BJ)": 0.96, "r²SCAN-D4": 0.97, "B2GP-PLYP-D3(BJ)": 0.88, "CCSD(T)": 0.98}, "agreement": "They agree on its sign, and span 0.10 eV (11% of ωB97M-V's).", "of_which_eV": {"spin–orbit": -0.02}}, "the_ion's_relaxation_from_the_neutral's_structure_in_ωB97M-V_eV": -0.31, "the_extra_electron's_orbital_in_the_relaxed_anion_in_ωB97M-V": {"percent_on": {"Nb 4d": 92, "H 1s": 6}, "rms_radius_Å": 1.4, "without_that_electron_it_is_a": "triplet"}}, "breaking": {"a_threshold_is": "The least energy that an electron has to bring, for two parts at rest in their lowest forms. An ion can appear later than that, since no barrier or rate of breaking is calculated, and attachment happens only at the molecule's resonances, which aren't calculated either. A negative threshold means that the step gives out energy. To break a bond into neutrals or an ion pair, an electron usually has to excite the molecule first, which can take several eV more than the energy given. Only the breaks that are listed were calculated, and another, such as one within a ligand or the loss of H2 or HX, may need less.", "breaks": [{"parts": [{"species": "NbMe2", "name": "dimethylniobium", "spins": {"NbMe2": "quartet", "NbMe2⁺": "triplet", "NbMe2⁻": "quintet"}, "in_ωB97M-V_eV": {"adiabatic ionisation energy": 6.64, "adiabatic electron affinity": 0.58}}, {"species": "CH3", "name": "methyl radical", "spins": {"CH3": "doublet", "CH3⁺": "singlet", "CH3⁻": "singlet"}, "in_ωB97M-V_eV": {"adiabatic ionisation energy": 9.74, "adiabatic electron affinity": 0.05}}], "thresholds": [{"bond dissociation energy at 0 K": "NbMe3 → NbMe2 + CH3", "eV": {"ωB97M-V": 2.8, "PBE0-D3(BJ)": 2.72, "r²SCAN-D4": 2.63, "B2GP-PLYP-D3(BJ)": 2.76, "CCSD(T)": 2.8}, "agreement": "They agree on its sign, and span 0.17 eV (6% of ωB97M-V's).", "of_which_eV": {"zero-point": -0.12, "spin–orbit": 0.0}}, {"dissociative ionisation": "e⁻ + NbMe3 → NbMe2⁺ + CH3 + 2 e⁻", "eV": {"ωB97M-V": 9.43, "PBE0-D3(BJ)": 9.38, "r²SCAN-D4": 9.25, "B2GP-PLYP-D3(BJ)": 9.35, "CCSD(T)": 9.5}, "agreement": "They agree on its sign, and span 0.25 eV (3% of ωB97M-V's).", "of_which_eV": {"zero-point": -0.11, "spin–orbit": 0.0}, "dissociation_energy_of_NbMe3⁺_into_these_in_ωB97M-V_eV": 3.03}, {"dissociative ionisation": "e⁻ + NbMe3 → NbMe2 + CH3⁺ + 2 e⁻", "eV": {"ωB97M-V": 12.53, "PBE0-D3(BJ)": 12.71, "r²SCAN-D4": 12.78, "B2GP-PLYP-D3(BJ)": 12.54, "CCSD(T)": 12.61}, "agreement": "They agree on its sign, and span 0.25 eV (2% of ωB97M-V's).", "of_which_eV": {"zero-point": -0.08, "spin–orbit": 0.0}, "dissociation_energy_of_NbMe3⁺_into_these_in_ωB97M-V_eV": 6.13}, {"dissociative attachment": "e⁻ + NbMe3 → NbMe2⁻ + CH3", "eV": {"ωB97M-V": 2.21, "PBE0-D3(BJ)": 2.06, "r²SCAN-D4": 1.92, "B2GP-PLYP-D3(BJ)": 2.23, "CCSD(T)": 2.15}, "agreement": "They agree on its sign, and span 0.31 eV (14% of ωB97M-V's).", "of_which_eV": {"zero-point": -0.15, "spin–orbit": 0.01}, "dissociation_energy_of_NbMe3⁻_into_these_in_ωB97M-V_eV": 2.92}, {"dissociative attachment": "e⁻ + NbMe3 → NbMe2 + CH3⁻", "eV": {"ωB97M-V": 2.74, "PBE0-D3(BJ)": 2.79, "r²SCAN-D4": 2.76, "B2GP-PLYP-D3(BJ)": 2.81, "CCSD(T)": 2.75}, "agreement": "They agree on its sign, and span 0.07 eV (3% of ωB97M-V's).", "of_which_eV": {"zero-point": -0.15, "spin–orbit": 0.0}, "dissociation_energy_of_NbMe3⁻_into_these_in_ωB97M-V_eV": 3.45}, {"ion pair": "e⁻ + NbMe3 → NbMe2⁺ + CH3⁻ + e⁻", "eV": {"ωB97M-V": 9.38, "PBE0-D3(BJ)": 9.46, "r²SCAN-D4": 9.38, "B2GP-PLYP-D3(BJ)": 9.4, "CCSD(T)": 9.44}, "agreement": "They agree on its sign, and span 0.08 eV (1% of ωB97M-V's).", "of_which_eV": {"zero-point": -0.14, "spin–orbit": 0.0}}]}], "notes": ["In ωB97M-V the lowest dissociative ionisation here is e⁻ + NbMe3 → NbMe2⁺ + CH3 + 2 e⁻, at 9.43 eV. It's the lowest in the other methods too.", "In ωB97M-V the lowest dissociative attachment here is e⁻ + NbMe3 → NbMe2⁻ + CH3, at 2.21 eV. It's the lowest in the other methods too."]}, "structures": [{"species": "NbMe3", "spin": "triplet", "⟨S²⟩_in_ωB97M-V": 2.01, "spins_relaxed": ["singlet", "triplet"], "electronic_energies_of_other_low_spins_over_this_one_eV": {"singlet": {"ωB97M-V": 0.16, "PBE0-D3(BJ)": 0.22, "r²SCAN-D4": 0.15, "B2GP-PLYP-D3(BJ)": 0.18, "note": "This is a mixture of spins (⟨S²⟩ is 0.76 in ωB97M-V), so the pure singlet's gap may differ much."}}, "starts_relaxed": {"by the learned potential": 34, "by DFT": 2}, "in_ωB97X-D3(BJ)": {"parts": [{"part": "Nb", "count": 1, "Hirshfeld_charge_e": 0.65, "Hirshfeld_spin": 1.85}, {"part": "Me", "count": 1, "distances_Å": {"Nb–C": 2.163}, "Hirshfeld_charge_e": -0.24, "Hirshfeld_spin": 0.07}, {"part": "Me", "count": 2, "distances_Å": {"Nb–C": 2.152}, "Hirshfeld_charge_e": -0.2, "Hirshfeld_spin": 0.03}], "angles_degrees": {"C–Nb–C": [116, 119, 125]}, "zero_point_energy_eV": 2.761, "atoms_Å": "Nb 0.000 0.000 0.000; C -1.907 -0.803 0.630; H -1.825 -1.592 1.403; H -2.514 -1.209 -0.201; H -2.489 0.028 1.078; C 0.406 2.093 0.288; H -0.382 2.691 -0.211; H 1.389 2.431 -0.083; H 0.347 2.316 1.372; C 1.334 -1.405 -0.936; H 1.575 -2.238 -0.247; H 0.854 -1.847 -1.832; H 2.284 -0.940 -1.254"}}, {"species": "NbMe3⁺", "spin": "doublet", "⟨S²⟩_in_ωB97M-V": 0.75, "spins_relaxed": ["doublet", "quartet"], "starts_relaxed": {"by the learned potential": 32, "by DFT": 4}, "in_ωB97X-D3(BJ)": {"parts": [{"part": "Nb", "count": 1, "Hirshfeld_charge_e": 0.98, "Hirshfeld_spin": 0.95}, {"part": "Me", "count": 3, "distances_Å": {"Nb–C": 2.058}, "Hirshfeld_charge_e": 0.01, "Hirshfeld_spin": 0.02}], "angles_degrees": {"C–Nb–C": [112]}, "zero_point_energy_eV": 2.78, "atoms_Å": "Nb 0.000 0.000 0.000; C -2.001 -0.477 -0.056; H -2.148 -0.945 0.946; H -2.258 -1.215 -0.836; H -2.663 0.403 -0.139; C 0.309 2.032 -0.113; H -0.624 2.614 -0.214; H 1.021 2.325 -0.903; H 0.763 2.252 0.882; C 1.075 -1.023 -1.427; H 1.759 -1.643 -0.802; H 0.454 -1.692 -2.048; H 1.681 -0.366 -2.075"}}, {"species": "NbMe3⁻", "spin": "quartet", "⟨S²⟩_in_ωB97M-V": 3.76, "spins_relaxed": ["doublet", "quartet"], "electronic_energies_of_other_low_spins_over_this_one_eV": {"doublet": {"ωB97M-V": 0.35, "PBE0-D3(BJ)": 0.41, "r²SCAN-D4": 0.34, "B2GP-PLYP-D3(BJ)": 0.35, "note": "This is a mixture of spins (⟨S²⟩ is 1.24 in ωB97M-V), so the pure doublet's gap may differ much."}}, "starts_relaxed": {"by the learned potential": 32, "by DFT": 4}, "in_ωB97X-D3(BJ)": {"parts": [{"part": "Nb", "count": 1, "Hirshfeld_charge_e": 0.22, "Hirshfeld_spin": 2.67}, {"part": "Me", "count": 3, "distances_Å": {"Nb–C": 2.234}, "Hirshfeld_charge_e": -0.41, "Hirshfeld_spin": 0.11}], "angles_degrees": {"C–Nb–C": [114]}, "zero_point_energy_eV": 2.731, "atoms_Å": "Nb 0.000 0.000 0.000; C -1.600 -0.889 1.280; H -1.239 -1.198 2.285; H -2.049 -1.789 0.806; H -2.435 -0.173 1.442; C 0.765 1.963 0.741; H -0.056 2.702 0.868; H 1.482 2.415 0.021; H 1.289 1.891 1.718; C 1.616 -1.435 -0.563; H 2.241 -1.755 0.299; H 1.203 -2.358 -1.024; H 2.305 -0.992 -1.315"}}], "notes_on_the_results": {"doubts": ["The triplet of NbMe2⁻ lies too close to its quintet to be sure of its spin."]}, "run_times": ["search over shapes, conformers and spins, with the learned potential OrbMol-v2, 2 runs (9 to 13 atoms): 20 to 28 s each on 4 vCPUs (AMD EPYC).", "ωB97X-D3(BJ) relaxations of a neutral species, with its vibrations, and its single points in four functionals and with spin–orbit coupling, and its ions at that structure, its Hartree–Fock orbitals and its dipole in small fields, in PySCF, 3 runs (4 to 13 atoms): 35 to 1,324 s each on 4 vCPUs (AMD EPYC).", "CCSD(T) in a quadruple-zeta basis, in PySCF, 6 runs (13 atoms): 462 to 1,100 s each on 16 vCPUs (AMD EPYC).", "search over the ions' shapes, conformers and spins, with the learned potential OrbMol-v2, 3 runs (4 to 13 atoms): 24 to 62 s each on 4 vCPUs (AMD EPYC).", "ωB97X-D3(BJ) relaxations of a cation, with its vibrations, and its single points in four functionals and with spin–orbit coupling, in PySCF, 3 runs (4 to 13 atoms): 17 to 491 s each on 4 vCPUs (AMD EPYC).", "ωB97X-D3(BJ) relaxations of an anion, with its vibrations, and its single points in four functionals and with spin–orbit coupling, in PySCF, 3 runs (4 to 13 atoms): 29 to 1,764 s each on 4 vCPUs (AMD EPYC).", "CCSD(T) in a quadruple-zeta basis, in PySCF, 6 runs (9 atoms): 222 to 420 s each on 8 vCPUs (AMD EPYC, Intel Xeon).", "CCSD(T) in a quadruple-zeta basis, in PySCF, 3 runs (4 atoms): 9 to 14 s each on 4 vCPUs (AMD EPYC)."]}